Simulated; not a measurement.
{"film": "amorphous In–Ga–Zn oxide (In:Ga:Zn = 5:1:6)", "defect": "one added H", "method": "Plane-wave PAW DFT in VASP 6.6.1, with the potentials In_d, Ga_d_GW, Zn, O and H, at 450 eV, in a periodic amorphous cell of about 72 metal atoms, made self-consistent at the one k-point (¼, ¼, ¼). Each run begins with a rough one in PBEsol, which in a charged cell gives a BRMIX warning, as it starts from neutral atoms. Every run is a single point at a structure that r²SCAN relaxed in our DFT code, in a cell that a learned potential had quenched. A defect's structure is a minimum from a search about one site. It needn't be the lowest there, nor its charge the stable one. The cell has one defect for about 100 O, and a uniform background cancels any charge. Its O are matched to the perfect film's by the least movement, which also names any vacant site, and a distance from the defect is from the nearest of that site and its H. The O K edge is the absorption of X-rays by one O's 1s electron, in the dipole approximation, as the mean of three polarisations. The cell is made self-consistent, without spin, with a whole 1s electron or half of one taken from that O and from the cell, in the meta-GGA r²SCAN or LAK. With that density held, the empty levels are found at four special k-points. A line's energy is its level, plus the cost in total energy of the whole hole in the same functional, plus one constant for each method, which puts crystalline ZnO's highest peak at 537.6 eV, the median of seven published spectra, which span 1.1 eV. Lines are Gaussians, 1 eV wide at half height, and there are no vibrations or excitations of a second electron. Everything is for 528 to 548 eV. The edge is where the cross-section first reaches 0.25 Mb, the mean energy is weighted by it, and a peak is a maximum that stands out by 3% of the highest. An initial-state shift is the depth of r²SCAN's 1s level with no hole, less the mean in the perfect cell. For that, the levels of the half of the atoms that lie furthest from the defect are aligned with the perfect cell's. The O is the hydroxyl's, or at a vacancy the one within 4 Å whose level the vacancy changes most, up or down. It's compared with the O at the same site of the perfect film. A film's spectrum would be the mean over all its O. The initial-state shifts aren't corrected for the charged defect's periodic images or background. In, Ga and Zn count as bonded to O within 2.65, 2.35 and 2.5 Å, and to H within 2.45, 2.2 and 2.25, and H to O within 1.3.", "film's_making": "The film is modelled by 7 cubic, periodic and stoichiometric cells of 162 atoms, with no surface and no hydrogen of their own. A learned potential cooled each from a melt, at 10 K/ps from 1,900 to 700 K, at no pressure. 1 more of this film's cells was dropped for beginning to crystallise. r²SCAN relaxed the cells to zero pressure, though a cube keeps a shear stress of about 1 GPa, and aged them: it put a vacancy (neutral, and +2) or a proton at each O, or a hydride beside each metal atom, relaxed, undid that and relaxed again, and kept any form that was over 0.04 eV lower with no O–O or metal–metal bond. A wider search can still find lower ones. A sputtered or ALD film isn't made so, and its structure may differ.", "known_errors": "At three sites in r²SCAN with a whole hole, a 3×3×3 mesh in place of the four k-points changed the cross-section by 1% on average, and moved the edge and peaks by at most 0.1 eV, though a faint peak can come or go. No larger cell was tried, and no second code has repeated a spectrum.", "lab_check": "Six measured peaks of crystalline β-Ga₂O₃, In₂O₃ and Mg(OH)₂ were compared with our nearest ones. On the scale that we had fixed beforehand, from the highest peaks of ZnO and MgO, r²SCAN's with a whole hole were 1.0 eV off on average, or 30% of the peaks' spacing, which misses our bar of 15%. That matched different peaks of MgO, so after seeing the spectra we set the scale here on ZnO alone. On it the miss is 0.5 eV (15%) with a whole hole in either functional, which is no fresh test. Half a hole does as well on the oxides, but gives no separate first peak in the hydroxide. The heights weren't checked, and we found no measured spectrum of a film like these or of a defect.", "series": "O K edges: added H atoms in amorphous In–Ga–Zn oxide (In:Ga:Zn = 5:1:6)", "cell": {"name": "cell 7, site 101", "atoms_with_no_defect": "In30 Ga6 Zn36 O90", "side_Å": 12.73, "film's_density_g/cm³": 6.14}, "charge": "+1", "hydrogen_is": "a hydroxyl", "atoms_within_4_Å_of_the_defect_or_described_below,_by_their_numbers_in_this_cell,_xyz_in_Å": "H 162: 0.00 0.00 0.00; O 142: 0.31 -0.21 0.92; O 101: -0.47 0.43 -1.55; Zn 71: 0.13 -2.18 -1.03; In 16: 1.00 1.93 1.33; In 27: -2.35 -0.18 -0.99; In 12: 2.49 -0.68 0.86; O 154: 2.03 -1.53 -1.07; O 76: -2.64 0.25 0.99; O 92: 2.57 1.18 -0.22; In 8: -1.24 -0.32 2.67; O 150: -1.84 -2.19 -0.85; Zn 45: 0.25 2.32 -2.00; Zn 49: 2.38 0.28 -2.00; O 104: 0.44 3.16 -0.24; O 77: -0.75 1.80 2.57; O 102: -1.40 -2.36 2.21; O 125: 2.28 0.59 2.64; In 19: -0.32 -0.07 -3.62; O 91: -0.21 -2.11 -2.97; O 153: 1.33 1.27 -3.35; O 124: 0.57 -3.83 -0.05; O 98: 2.19 -2.28 2.25; In 20: 0.43 -3.40 2.00", "about_this_form": ["This form is a minimum in r²SCAN, but not in HSE06. Relaxing it in HSE06 in our DFT code led to another structure, with a move of 0.6 Å. All values here, HSE06's included, are at r²SCAN's structure."], "O": "atom 142", "is": "a hydroxyl's O", "neighbours_(and_how_many_O_each_metal_has)": "In at 2.24 Å (6 O), In at 2.28 Å (6 O), In at 2.34 Å (6 O); H at 0.996 Å", "from_the_defect_Å": 1.0, "in_the_perfect_film": "Zn at 2.19 Å (6 O), In at 2.19 Å (6 O), In at 2.22 Å (6 O), In at 2.27 Å (6 O)", "moved_from_there_Å": 0.25, "initial-state_shift_in_r²SCAN_eV": 0.61, "of_which_the_change_from_the_perfect_film_eV": 1.05, "absorption_in_the_perfect_film": {"cross-section_in_Mb_at_every_0.5_eV_from_528_eV": {"r²SCAN, whole hole": "0.00 0.00 0.00 0.00 0.02 0.05 0.13 0.26 0.53 0.86 1.02 0.99 0.85 0.72 0.62 0.57 0.59 0.65 0.74 0.81 0.84 0.83 0.76 0.62 0.50 0.44 0.42 0.42 0.39 0.36 0.34 0.32 0.28 0.25 0.23 0.25 0.28 0.32 0.36 0.36 0.35", "r²SCAN, half a hole": "0.00 0.00 0.01 0.02 0.05 0.10 0.18 0.33 0.57 0.87 1.07 1.04 0.89 0.84 0.76 0.68 0.68 0.76 0.86 0.94 1.01 1.09 1.00 0.80 0.66 0.60 0.57 0.54 0.50 0.47 0.43 0.37 0.31 0.28 0.28 0.30 0.33 0.37 0.39 0.39 0.40", "LAK, whole hole": "0.00 0.00 0.00 0.00 0.02 0.06 0.13 0.26 0.53 0.84 0.99 0.97 0.85 0.72 0.61 0.55 0.59 0.64 0.70 0.75 0.79 0.79 0.74 0.61 0.50 0.42 0.41 0.42 0.40 0.36 0.33 0.31 0.28 0.25 0.23 0.25 0.27 0.31 0.35 0.35 0.34"}, "peaks_in_eV_(and_Mb)": {"r²SCAN, whole hole": "533.1 (1.03), 538.2 (0.84)", "r²SCAN, half a hole": "533.2 (1.09), 538.5 (1.09)", "LAK, whole hole": "533.2 (1.00), 538.3 (0.79)"}, "edge_eV": {"r²SCAN, whole hole": 531.46, "r²SCAN, half a hole": 531.26, "LAK, whole hole": 531.47}, "mean_energy_eV": {"r²SCAN, whole hole": 538.04, "r²SCAN, half a hole": 538.15, "LAK, whole hole": 538.04}}, "absorption_with_the_defect": {"cross-section_in_Mb_at_every_0.5_eV_from_528_eV": {"r²SCAN, whole hole": "0.00 0.00 0.00 0.00 0.00 0.00 0.00 0.01 0.02 0.07 0.16 0.34 0.61 0.86 0.95 0.91 0.77 0.64 0.61 0.65 0.78 1.08 1.28 1.26 1.21 1.07 0.87 0.72 0.61 0.48 0.39 0.32 0.28 0.28 0.29 0.27 0.26 0.26 0.27 0.28 0.30", "r²SCAN, half a hole": "0.00 0.00 0.00 0.00 0.00 0.00 0.01 0.02 0.05 0.11 0.20 0.35 0.57 0.78 0.87 0.83 0.72 0.60 0.52 0.54 0.66 0.84 0.99 1.14 1.31 1.37 1.29 1.25 1.12 0.91 0.67 0.49 0.42 0.41 0.37 0.32 0.30 0.31 0.32 0.33 0.37", "LAK, whole hole": "0.00 0.00 0.00 0.00 0.00 0.00 0.00 0.00 0.02 0.05 0.13 0.28 0.52 0.81 0.97 0.96 0.83 0.67 0.61 0.64 0.76 1.02 1.24 1.22 1.16 1.05 0.86 0.73 0.62 0.50 0.40 0.33 0.28 0.27 0.28 0.28 0.26 0.25 0.26 0.27 0.29"}, "peaks_in_eV_(and_Mb)": {"r²SCAN, whole hole": "535.0 (0.95), 539.1 (1.29)", "r²SCAN, half a hole": "535.1 (0.87), 540.4 (1.38)", "LAK, whole hole": "535.2 (0.98), 539.1 (1.26)"}, "edge_eV": {"r²SCAN, whole hole": 533.29, "r²SCAN, half a hole": 533.18, "LAK, whole hole": 533.43}, "mean_energy_eV": {"r²SCAN, whole hole": 539.25, "r²SCAN, half a hole": 539.83, "LAK, whole hole": 539.3}}, "change_from_the_perfect_film_eV": {"edge": {"r²SCAN, whole hole": 1.82, "r²SCAN, half a hole": 1.92, "LAK, whole hole": 1.96}, "mean energy": {"r²SCAN, whole hole": 1.21, "r²SCAN, half a hole": 1.68, "LAK, whole hole": 1.26}}, "run_times": ["r²SCAN ground state, with core levels and field gradients, in VASP, 2 runs (162 to 163 atoms): 576 to 623 s each on 16 vCPUs (AMD EPYC, Intel Xeon).", "r²SCAN single point with a core hole, and its absorption at that density, in VASP, 2 runs (162 to 163 atoms): 1,955 to 2,559 s each on 16 vCPUs (AMD EPYC).", "r²SCAN single point with half a core hole, and its absorption at that density, in VASP, 2 runs (162 to 163 atoms): 1,663 to 2,060 s each on 16 vCPUs (AMD EPYC).", "LAK single point with a core hole, and its absorption at that density, in VASP, 2 runs (162 to 163 atoms): 2,086 to 2,968 s each on 16 vCPUs (AMD EPYC).", "LAK ground state, with core levels and field gradients, in VASP, 2 runs (162 to 163 atoms): 744 to 884 s each on 16 vCPUs (AMD EPYC)."]}